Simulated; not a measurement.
{"formula": "CuNb13O33", "space_group": "C2/m", "property": "vacancy", "of": {"defect": "O vacancy", "site": ["O", "4i", 0.0345, 0, 0.6198], "charge": 0}, "method": {"name": "r²SCAN supercell, relaxed in a fixed cell", "program": "dft", "known_error": "In 25 pure metals the vacancy's energy was 0.3 eV from the measured one on average and up to 1.1 eV off, and O's in twelve oxides 0.8 eV and up to 1.9; no alloy or metallic compound was checked, and of magnetic compounds only two oxides, whose O vacancies were 0.3 and 0.9 eV too high."}, "notes": ["It is in a supercell of 141 atoms that repeats every 11.4 Å.", "In the compound the chemical potential of O is at most its element's, and wherever it is lower, the vacancy costs less by as much.", "This functional tends to spread electrons that may really be localised, with a distortion and a deep level, and no starting structure was made to localise one.", "Only the neutral defect was calculated, though in a crystal with a gap a charged one may cost less.", "An element's sites are numbered in the order in which the structure lists them.", "The remaining notes are on the crystal's structure and ground state.", "r²SCAN binds monovalent Cu in oxides too weakly against divalent Cu and the metal, by about 0.1 eV for each Cu atom in our test against measurement. So it makes Cu₂O unstable against CuO and Cu, though the real one is stable.", "r²SCAN puts Cu's and Ag's filled d levels too high, so such a compound's gap is typically 0.8 to 1.5 eV too narrow, and can close."], "caution": "Some of these results are doubtful; see the notes after them.", "values": {"formation_energy_with_its_atom_put_in_its_element_eV": 3.52, "the_same_with_no_atom_moved_eV": 6.15, "element_as": "O₂ molecules", "change_of_net_moment_muB": null}, "structure": {"cell": {"a": 22.619, "b": 3.811, "c": 15.502, "beta": 91.55}, "sites": [["Cu", "2a", 0, 0, 0], ["Nb", "2c", 0, 0, 0.5], ["Nb", "4i", 0.0694, 0, 0.7285], ["Nb", "4i", 0.088, 0, 0.1805], ["Nb", "4i", 0.1389, 0, 0.9665], ["Nb", "4i", 0.156, 0, 0.4082], ["Nb", "4i", 0.2242, 0, 0.6384], ["Nb", "4i", 0.2927, 0, 0.8726], ["O", "2d", 0, 0.5, 0.5], ["O", "4i", 0.0125, 0, 0.2116], ["O", "4i", 0.0345, 0, 0.6198], ["O", "4i", 0.0731, 0, 0.0486], ["O", "4i", 0.0825, 0, 0.4531], ["O", "4i", 0.102, 0, 0.8649], ["O", "4i", 0.129, 0, 0.2896], ["O", "4i", 0.1526, 0, 0.6931], ["O", "4i", 0.1821, 0, 0.113], ["O", "4i", 0.1959, 0, 0.5267], ["O", "4i", 0.2235, 0, 0.9307], ["O", "4i", 0.2512, 0, 0.3624], ["O", "4i", 0.2664, 0, 0.7637], ["O", "4i", 0.3201, 0, 0.5989], ["O", "4i", 0.3456, 0, 0.0028], ["O", "4i", 0.3884, 0, 0.8336], ["O", "4i", 0.4294, 0, 0.2536]], "relaxed_in": "r²SCAN", "starting_structure": "a measured one from the Crystallography Open Database"}, "ground_state": {"method": "r²SCAN", "program": "dft", "energy_above_hull_meV_per_atom": 3, "magnetic_order": "none"}, "notes_on_the_results": {"notes": ["Of the sites that DFT relaxed, the cheapest is O3.", "Relaxing moves the nearest atoms: 2 Nb by 0.32 to 0.43 Å outwards. The distances that shorten by 0.4 Å or more, to under 3.6 Å, are 2 O–O from 4.10 to 3.49 Å.", "It has a moment of 1.56 μB. This cell's electrons don't divide between the spins in whole numbers, as a lone defect's would, so its moment is unsure. The crystal's gap in r²SCAN is 1.04 eV, and the vacancy leaves 2.0 electrons in the conduction band or near it. Electrons or holes crowd the band of so small a cell, and an estimate of that, 0.35 eV, has been taken off the energy. Even so, the vacancy's energy can lie 0.5 eV from a lone one's.", "A learned potential (PET-OMat) finds the crystal itself ready to distort, which may be its own error, so DFT started from the undistorted crystal. Other minima weren't looked for, and one may be lower. Also relaxed: O1, 0.48 eV higher (its largest move is O's 0.28 Å and its highest filled level lies about 1.2 eV above the valence band); O10, 0.59 eV higher (its largest move is Nb's 0.44 Å and its highest filled level lies about 1.3 eV above the valence band); O17, 0.61 eV higher (its largest move is O's 0.26 Å and its highest filled level lies about 1.3 eV above the valence band); O5, 0.79 eV higher; O7, 0.81 eV higher; O8, 1.13 eV higher; O13, 1.39 eV higher; O4, 1.82 eV higher; O6, 1.91 eV higher; O2, 2.06 eV higher; O15, 2.14 eV higher; O14, 2.24 eV higher; and 4 more."]}, "run_times": {"this_property": ["Choice of a supercell: 1 s on 16 vCPUs (Intel Xeon).", "The learned potential PET-OMat, relaxations of a supercell with a vacancy (140 atoms, 17 defect positions): 6.6 min on 16 vCPUs (AMD EPYC).", "r²SCAN relaxation in a fixed cell, 22 runs (4 k-points): from 59 s (140 atoms, 6 steps) to 2.9 min (140 atoms, 17 steps) on 16 vCPUs (AMD EPYC), summing to 39 min.", "r²SCAN single point, 37 runs: from 41 s (47 atoms, 36 k-points) to 3.1 min (140 atoms, 12 k-points, spin-polarised) on 16 vCPUs (AMD EPYC), summing to 48 min.", "r²SCAN single point (47 atoms, 12 k-points): 25 s on 4 vCPUs (AMD EPYC).", "Together these used 25 vCPU-hours.", "Its runs, timed or not, include those on the perfect crystal, but not any shared ones behind its element's energy."]}}